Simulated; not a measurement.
{"formula": "FeTiIrO6", "space_group": "P-31c", "property": "orbital make-up of the electronic states", "method": {"name": "r²SCAN+U (U = 2.5 eV on Fe and 1.4 eV on Ti), with Löwdin's projections of the states", "program": "our DFT code", "known_error": "In our tests on eleven compounds of Cr to Ni, VASP's U, which acts on other orbitals than our DFT code's, gave the d states 1 to 9 points more of the valence edge, in one made the lowest empty state another band's, and moved the d states' centre up by up to 0.4 eV and the anion's p down by up to 0.6 in the five where those were compared, while another choice of orbitals often changes a share by 10 to 60% of itself."}, "notes": ["Our DFT code projects the states on free atoms' orbitals, made orthogonal by Löwdin's method, and our own script averages over energy, so counts and shares are approximate.", "A shell's centre is the mean energy of the middle 80% of its filled states, over all its element's atoms, and its marks are the means around their 10% and 90% points. Its count includes its share of the bonds, so a formally empty shell has one too.", "What a shell has below the lowest energy that is counted, as in the 2s bands of N, O and F, is left out, so its count can be short.", "Energies are from the Fermi level, and states are counted down to −12 eV. A shell may have gaps between its marks, so its centre is a mean and needn't be a level. Weight in a distant band can pull a mark far out, and the centre too.", "The U lowers the filled states of the shell that it acts on and raises the empty ones, so these figures depend on its size.", "Densities of states are of both spins, and are converged to about 5%, except beside narrow peaks and in dips. Those at the Fermi level are averaged over about 0.1 eV, so beside a steep edge they take in its tail.", "The rest of the states lies in shells that aren't named, such as most elements' outer s, or in no orbital, as between the atoms. Most metals' empty p shells aren't projected on, so their neighbours' counts and shares take in part of that weight.", "These states are calculated without spin–orbit coupling, which would split Ir 5d.", "The remaining notes are on the crystal's structure and ground state.", "The magnetic orders were compared without spin–orbit coupling, which is strong on Ir, and can change which is lowest.", "r²SCAN+U can choose the wrong magnetic order, or give one to a crystal that really has none."], "caution": "The crystal's structure or ground state is in some doubt; see the notes after the results.", "structure": {"cell": {"a": 4.965, "c": 8.809}, "sites": [["Fe", "2b", 0, 0, 0], ["Ti", "2c", "1/3", "2/3", 0.25], ["Ir", "2d", "2/3", "1/3", 0.25], ["O", "12i", 0.001, 0.3392, 0.1286]], "relaxed_in": "r²SCAN+U (U = 2.5 eV on Fe and 1.4 eV on Ti)", "starting_structure": "a calculated one from the Alexandria database"}, "values": {"filled_shells": {"Fe 3d": {"electrons_per_atom": 5.6, "centre_eV": -6.91, "lower_mark_eV": -8.3, "upper_mark_eV": -3.0}, "Ti 3d": {"electrons_per_atom": 1.9, "centre_eV": -4.64, "lower_mark_eV": -7.1, "upper_mark_eV": -2.0}, "Ir 5d": {"electrons_per_atom": 6.4, "centre_eV": -4.64, "lower_mark_eV": -7.5, "upper_mark_eV": -0.6}, "O 2p": {"electrons_per_atom": 4.9, "centre_eV": -4.18, "lower_mark_eV": -7.2, "upper_mark_eV": -1.7}}, "states_at_the_fermi_level_per_eV_per_atom": 0.31, "mean_states_per_eV_per_atom_in_ranges_from_the_fermi_level": {"−1.5 to 0 eV": 0.31, "−0.3 to 0 eV": 0.26, "0 to 0.3 eV": 0.44, "0 to 1.5 eV": 0.29}, "shares_at_the_fermi_level_percent": {"Ir 5d": 50, "O 2p": 43, "Ti 3d": 4, "Fe 3d": 2, "the rest": 3}, "states_at_the_fermi_level_per_eV_per_atom_of_its_element": {"Fe 3d": 0.042, "Ti 3d": 0.098, "Ir 5d": 1.37, "O 2p": 0.2}}, "ground_state": {"method": "r²SCAN+U", "program": "our DFT code", "energy_above_hull_meV_per_atom": 97, "magnetic_order": "ferrimagnetic"}, "notes_on_the_results": {"notes": ["Within 1.5 eV of the Fermi level the density of states, per eV and atom and averaged over about 0.1 eV, is highest (0.85) at the upper end of that range. Unaveraged, it is under 0.002, as in a gap or a very light band, from about +0.57 to +1.12 eV.", "The remaining notes are on the crystal's structure and ground state.", "The Ir ions lie on a symmetry axis and, by a rough count from the net moment, may have their d level partly filled, and no run started from a Jahn–Teller distortion that alternates from ion to ion. So r²SCAN+U could have missed a gap that needs such a distortion, or an order of the orbitals or charges.", "The electrons with a U may settle in several states, and this is the lowest that a search found in this cell.", "The crystal comes out as a metal with its U, which suits insulators: a U favours moments, and an order of charges or orbitals that would open a gap can be missed.", "Spin–orbit coupling takes the ground state's density of states at the Fermi level from 0.31 to 0.19 per eV per atom."]}, "run_times": {"this_property": ["Our DFT code, r²SCAN+U single point with density of states (18 atoms, 256 k-points, 1,800-point k-mesh for the density of states, spin-polarised): 38 s on 16 vCPUs (AMD EPYC)."]}}